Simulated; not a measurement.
{"formula": "BeSiN2", "space_group": "Pna2_1", "property": "point defect", "of": {"defect": "interstitial Si"}, "method": {"name": "HSE06 supercell at one k-point, with the atoms held where r²SCAN left them after a search in PBEsol, and corrected for its size", "program": "VASP 6.6.1, with our DFT code for the band gap and the permittivities, and pydefect 0.10.1 for the correction", "known_error": "This sort of defect wasn't checked systematically, but donors' levels deeper than 0.1 eV were 0.3 eV from measured ones on average, and anion vacancies' 0.5 eV."}, "notes": ["Charges from +4 to −2 were calculated, in a supercell of 128 atoms whose images lie 11.0 Å apart. There, at one mean-value k-point, away from Γ, VASP relaxed 26 defect structures with PBEsol, and then, with r²SCAN, the best at each charge that the defect held. A relaxation stops, often at its first step in the second functional, once it is predicted to gain under 4 meV more in the first or 8 meV in the second, and that gain is counted. One that runs out of steps may have up to 50 meV left. The size correction (after Kumagai and Oba) uses a static permittivity of 8.0 to 9.1 by axis.", "Each charge's spin was chosen in PBEsol, at a k-point that splits degenerate levels, so a higher one may be the true one. Only its likeliest places were calculated, so a lower one may have been missed. Only the nearest neighbours are listed, so longer bonds may be left out.", "The remaining notes are on the crystal's structure and ground state.", "The gap in r²SCAN is typically 20 to 30% too narrow, by our tests."], "caution": "Some of these results are doubtful; see the notes after them.", "structure": {"cell": {"a": 4.971, "b": 5.741, "c": 4.673}, "sites": [["Be", "4a", 0.083, 0.1253, 0], ["Si", "4a", 0.0851, 0.6251, -0.0003], ["N", "4a", 0.0847, 0.1281, 0.3795], ["N", "4a", 0.0791, 0.6221, 0.374]], "relaxed_in": "r²SCAN", "starting_structure": "a measured one from the Crystallography Open Database"}, "values": {"host_band_gap_eV": 6.5, "stable_charges": [4, 2, 0, -1, -2], "transition_levels": [{"charges": "+4/+2", "above_valence_band_eV": 2.66, "below_conduction_band_eV": 3.84}, {"charges": "+2/0", "above_valence_band_eV": 4.07, "below_conduction_band_eV": 2.43}, {"charges": "0/-1", "above_valence_band_eV": 5.3, "below_conduction_band_eV": 1.2}, {"charges": "-1/-2", "above_valence_band_eV": 5.54, "below_conduction_band_eV": 0.96}]}, "ground_state": {"method": "r²SCAN", "program": "our DFT code", "energy_above_hull_meV_per_atom": 0, "magnetic_order": "none"}, "notes_on_the_results": {"notes": ["VASP then ran HSE06 on seven of the defect's structures and on the perfect cell, with the atoms held. Those are the states that were stable in r²SCAN or might become so, and the hybrid hasn't tested any other charge. The valence-band top is the perfect cell's highest level, moved by r²SCAN's step from its k-point to the true top, and the gap of 6.5 eV is HSE06's by our DFT code.", "As the Fermi level rises through the gap, the defect's charge goes from +4 to +2, then 0, then −1, then −2. (+4/+2) lies 2.66 eV above the valence-band top and 3.84 eV below the conduction-band bottom. It takes more than one electron at once (negative U), and there the charge +3 lies 0.12 eV higher. (+2/0) lies 4.07 eV above the valence-band top and 2.43 eV below the conduction-band bottom. It takes more than one electron at once (negative U), and there the charge +1 lies 0.51 eV higher. (0/−1) lies 5.30 eV above the valence-band top and 1.20 eV below the conduction-band bottom. (−1/−2) lies 5.54 eV above the valence-band top and 0.96 eV below the conduction-band bottom.", "Counting from the valence-band top, the study from r²SCAN's energies, in the same gap, has (+4/+2) at 2.75 eV; (+2/0) at 4.18 eV; (0/−1) at 5.36 eV; (−1/−2) at 5.70 eV.", "At a charge of +2, it has 3 N at 1.70 to 1.79 Å and 1 Be at 2.04 Å, and one Be atom has moved 1.3 Å away from it. At a charge of 0, it has 2 N at 1.66 to 1.83 Å, and one N atom has moved 0.8 Å off its site. At a charge of +4, it has 5 N at 1.70 to 1.98 Å, and one Be atom has moved 1.0 Å away from it. At a charge of −1, with one unpaired electron and 63% of the atoms' spin on one Be, one Si and one N, it has 2 N at 1.73 to 1.83 Å, 1 Be at 2.06 Å and 1 Si at 2.08 Å, and one N atom has moved 0.7 Å off its site. At a charge of −2, it has 1 N at 1.64 Å, and one N atom has moved 1.4 Å away from it.", "HSE06 often makes so wide a gap too narrow, by a few tenths of an eV or, in the widest, by over 2 eV, so levels may lie further from one edge or both than is given, and one just inside the true gap may be missed."]}, "run_times": {"this_property": ["Our DFT code, r²SCAN single point (16 atoms, 72 k-points): 4 s on 4 vCPUs (AMD EPYC).", "Our DFT code, HSE06 single point with band energies (16 atoms, 54 k-points, bands at 3 k-points): 18 s on 16 vCPUs (AMD EPYC).", "Our DFT code, r²SCAN single point with band energies (16 atoms, 180 k-points, bands at 4 k-points): 16 s on 4 vCPUs (AMD EPYC).", "Our DFT code, r²SCAN DFPT Γ-point phonons, permittivity and Born charges with their ground state (16 atoms, 72 k-points, further k-points of its own for the field's response): 11 s on 16 vCPUs (AMD EPYC).", "pydefect, finite-size charge corrections, 33 runs: 2 to 3 s each on 4 vCPUs (Intel Xeon), summing to 71 s.", "Its runs, timed or not, include those on the perfect crystal, and the semilocal search for the defect's structures."]}}